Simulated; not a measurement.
{"formula": "SrCeNi2Ge4", "space_group": "Amm2", "property": "relaxed structure and formation energy", "method": {"name": "r²SCAN", "program": "dft", "known_error": "On alloys and other crystals with few anions or none in our tests, it missed measured formation enthalpies by 0.05 eV per atom and volumes by 1.5% on average. Its competing phases and elements may have used any of our builds. Put on one zero, their energies agreed within 0.13 meV per atom in nine of ten, but about one magnetic run in fifty ended in another state."}, "notes": ["A learned potential took the relaxation's first steps, and DFT finished it. No distortion of lower symmetry was looked for, except any that an order of spins or orbitals brings, so the crystal may be unstable against one.", "The hull is built from a list of measured and predicted phases of these elements, in the same method. Most of those were relaxed by a learned potential and then loosely by DFT, which in a few left the potential's cell as it was.", "In our tests the cohesive energies of 22 transition metals missed by 0.4 eV per atom on average, and a compound carries its elements' errors in proportion.", "The states at the Fermi level are averaged over about 0.1 eV.", "A label such as Ni1 counts that element's sites, in the structure's order.", "Our list of phases has no other structure of this formula, so none was compared.", "r²SCAN leaves the 4f electron of trivalent Ce at the Fermi level, which can make an insulator a metal. A partly filled 4f shell has several states in r²SCAN, and a calculation can end in one that is up to 0.1 eV per atom above the lowest.", "r²SCAN can give a metal moments that are too large, or that the real one lacks, and can choose the wrong order.", "The moment on Ce is the spin alone, without the orbital moment, which opposes the spin and is usually larger."], "values": {"formation_energy_eV_per_atom": -0.662, "energy_above_hull_meV_per_atom": 1, "cohesive_energy_eV_per_atom": 4.49, "band_gap_eV": 0.0, "states_at_fermi_level_per_eV_per_atom": 0.47, "unenhanced_sommerfeld_coefficient_mJ_per_K2_per_mol_of_atoms": 1.1, "density_g_per_cm3": 6.89, "volume_Å3_per_atom": 19.16, "magnetic_order": "antiferromagnetic", "kind_of_order_is_decided_in_this_method": true, "net_moment_μB_per_formula_unit": 0.0, "dimensions_of_bonding": 3, "is_polar": true, "nearest_neighbours_Å": {"Ni–Ge": 2.31, "Ce–Ge": 3.14, "Sr–Ge": 3.2}, "neighbours": {"Sr": "10 Ge at 3.20 to 3.35 Å and 4 Ni at 3.28 Å", "Ce": "10 Ge at 3.14 to 3.38 Å and 4 Ni at 3.22 Å", "Ni1": "5 Ge (1 at 2.31, 2 at 2.40 and 2 at 2.45 Å) and 4 Ce at 3.22 Å", "Ni2": "5 Ge (2 at 2.38, 1 at 2.41 and 2 at 2.44 Å) and 4 Sr at 3.28 Å", "Ge1 and Ge4": "4 Ni at 2.38 to 2.45 Å, 4 Ge at 3.01 Å, 2 Ce at 3.14 to 3.17 Å and 2 Sr at 3.23 to 3.26 Å", "Ge2": "1 Ni at 2.31 Å, 2 Ge at 2.55 Å, 4 Ce at 3.22 Å and 2 Sr at 3.35 Å", "Ge3": "1 Ni at 2.41 Å, 2 Ge at 2.55 Å, 4 Sr at 3.20 Å and 2 Ce at 3.38 Å"}, "shortest_distances_of_other_pairs_Å": {"Ni–Ni": 3.79}, "lowest_mixture_of_other_formulas": [{"formula": "CeNiGe2", "space_group": "Cmcm", "share_of_atoms": 0.5, "formation_energy_eV_per_atom": -0.778, "structure_is_from": "the Materials Project"}, {"formula": "SrNiGe2", "space_group": "Cmcm", "share_of_atoms": 0.5, "formation_energy_eV_per_atom": -0.547, "structure_is_from": "the Materials Project"}], "energy_above_that_mixture_meV_per_atom": 1}, "structure": {"cell": {"a": 4.192, "b": 4.31, "c": 16.966}, "sites": [["Sr", "2a", 0, 0, 0], ["Ce", "2b", 0.5, 0, 0.2181], ["Ni", "2a", 0, 0, 0.787], ["Ni", "2b", 0.5, 0, 0.4229], ["Ge", "2a", 0, 0, 0.3559], ["Ge", "2a", 0, 0, 0.6509], ["Ge", "2b", 0.5, 0, 0.565], ["Ge", "2b", 0.5, 0, 0.8555]], "relaxed_in": "r²SCAN", "before_relaxation": {"source": "a calculated one from the Open Quantum Materials Database", "space_group": "Amm2", "cell": {"a": 4.238, "b": 4.334, "c": 17.114}, "sites": [["Sr", "2a", 0, 0, 0], ["Ce", "2b", 0.5, 0, 0.2161], ["Ni", "2a", 0, 0, 0.7877], ["Ni", "2b", 0.5, 0, 0.424], ["Ge", "2a", 0, 0, 0.3571], ["Ge", "2a", 0, 0, 0.651], ["Ge", "2b", 0.5, 0, 0.5643], ["Ge", "2b", 0.5, 0, 0.8559]]}}, "notes_on_the_results": {"notes": ["The formation energy is relative to fcc Sr (ferromagnetic in r²SCAN, unlike the real metal; the moments lower that metal by about 8 meV per Sr atom), fcc Ce, ferromagnetic fcc Ni and diamond Ge."]}, "run_times": {"relaxation_and_ground_state": ["The learned potential PET-OMat, first guess at the structure, which DFT may not use (8 atoms): 8 s on 4 vCPUs (AMD EPYC).", "r²SCAN single point, 5 runs (8 atoms): from 7 s (224 k-points, light settings) to 17 s (288 k-points, spin-polarised, light settings) on 4 vCPUs (AMD EPYC), summing to 61 s.", "r²SCAN single point, 8 runs (spin-polarised): from 12 s (16 atoms, 128 k-points, light settings) to 95 s (16 atoms, 288 k-points) on 16 vCPUs, summing to 4.0 min.", "r²SCAN relaxation (8 atoms, 280 k-points, spin-polarised, 6 steps): 2.7 min on 16 vCPUs (Intel Xeon).", "r²SCAN single point with band energies (16 atoms, 288 k-points, bands at 219 k-points, spin-polarised): 93 s on 16 vCPUs (AMD EPYC).", "Together these used 2.3 vCPU-hours."]}}